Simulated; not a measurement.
{"formula": "LaRhGe2", "space_group": "Immm", "property": "Bader charges", "method": {"name": "r²SCAN, with Bader's analysis of the density", "program": "our DFT code", "known_error": "In our tests on over 100 crystals, our DFT code's and VASP's mean charges of an element differed by 0.01 e in the median, and by about 0.3 e at most, in perchlorates, where our DFT code's match a calculation with all the electrons."}, "notes": ["Sites are numbered by element in the order of the structure's list, and are given only where an element's atoms differ by 0.05 e or more.", "A Bader charge is not an oxidation state: in a salt it's usually smaller, and in an alloy it also counts how the atoms share the space.", "Our own script averages the atoms' charges, and gives any maximum of the density on a bond between two like atoms of a non-metal or metalloid to those atoms.", "Electrons between the atoms, as in an electride, count as an atom's unless the density has a maximum there."], "values": {"mean_charges_e": {"La": 1.52, "Rh": -0.88, "Ge": -0.32}, "charges_of_unlike_sites_e": {"La1": 1.59, "La2": 1.46, "Ge1": -0.23, "Ge2": -0.73, "Ge3": -0.16}, "mean_basin_volumes_Å3": {"La": 21.3, "Rh": 20.3, "Ge": 20.2}}, "structure": {"cell": {"a": 4.446, "b": 9.048, "c": 16.286}, "sites": [["La", "4g", 0, 0.24, 0], ["La", "4i", 0, 0, 0.2085], ["Rh", "8l", 0, 0.2452, 0.3524], ["Ge", "4i", 0, 0, 0.4213], ["Ge", "4j", 0.5, 0, 0.0771], ["Ge", "8l", 0, 0.3455, 0.1958]], "relaxed_in": "r²SCAN", "starting_structure": "a calculated one from the Alexandria database"}, "ground_state": {"method": "r²SCAN", "program": "our DFT code", "energy_above_hull_meV_per_atom": 41, "magnetic_order": "none"}, "notes_on_the_results": {"notes": ["The remaining notes are on the crystal's structure and ground state.", "The crystal lies 41 meV per atom above another structure of this formula, one from the Materials Project in space group Cmcm."]}, "run_times": {"this_property": ["Our DFT code, r²SCAN single point with Bader charges (16 atoms, 288 k-points): 28 s on 16 vCPUs (Intel Xeon)."]}}